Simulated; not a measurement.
{"formula": "RbNdMo2O8", "space_group": "Pbcn", "property": "point defect", "of": {"defect": "Sm on Nd's site"}, "method": {"name": "DD-RSH-CAM supercell at one k-point, with the atoms held where r²SCAN left them after a search in PBEsol, and corrected for its size, with the 4f electrons of Sm held in the core, as many as Sm³⁺ has", "program": "VASP 6.6.1, with our DFT code for the band gap and the permittivities, and pydefect 0.10.1 for the correction", "known_error": "This sort of defect wasn't checked systematically, but donors' levels deeper than 0.1 eV were 0.4 eV from measured ones on average, and anion vacancies' 0.2 eV; any level at which the 4f shell of Sm gains or loses an electron is missing, and so is any charge that needs one."}, "notes": ["The 4f electrons of Sm are held in the core, so any band edge, level or trapping that they would bring is left out.", "An electron that might trap itself beside it wasn't sought. This Sm has no valence electron left to give once the defect's charge is 0, so at +2 the further holes are on the host's atoms. Only the nearest neighbours are listed, so longer bonds may be left out.", "The remaining notes are on the crystal's structure and ground state.", "Nd is calculated as trivalent, with its 4f electrons held in the core, so their moment and levels are left out. Its PAW file is pslibrary's, regenerated with an added f projector that was set by agreement with VASP.", "The gap in r²SCAN is usually too narrow, but the 4f levels that are left out, above all Pr's and Tb's, can really lie inside a wide gap, and make the real one narrower still."], "caution": "Some of these results are doubtful; see the notes after them.", "values": {"host_band_gap_eV": 7.15, "stable_charges": null, "transition_levels": [{"charges": "+2/+1", "above_valence_band_eV": null, "below_conduction_band_eV": null}, {"charges": "+1/0", "above_valence_band_eV": null, "below_conduction_band_eV": null}]}, "structure": {"cell": {"a": 5.184, "b": 19.056, "c": 8.261}, "sites": [["Rb", "4c", 0, 0.2299, 0.25], ["Nd", "4c", 0, 0.9933, 0.25], ["Mo", "8d", 0.0197, 0.3995, 0.5158], ["O", "8d", 0.1034, 0.3156, 0.9748], ["O", "8d", 0.2348, 0.4091, 0.683], ["O", "8d", 0.2205, 0.4015, 0.3431], ["O", "8d", 0.2452, 0.4629, 0.0011]], "relaxed_in": "r²SCAN", "starting_structure": "a measured one from the Crystallography Open Database"}, "ground_state": {"method": "r²SCAN", "program": "our DFT code", "energy_above_hull_meV_per_atom": 0, "magnetic_order_without_4f_moments": "none"}, "notes_on_the_results": {"notes": ["Charges from +2 to −2 were calculated, in a supercell of 96 atoms whose images lie 9.8 Å apart. There, at one mean-value k-point, away from Γ, VASP relaxed 16 defect structures with PBEsol, and then, with r²SCAN, the best at each charge that the defect held. A relaxation stops, often at its first step in the second functional, once it is predicted to gain under 4 meV more in the first or 8 meV in the second, and that gain is counted. One that runs out of steps may have up to 50 meV left. The size correction (after Kumagai and Oba) uses a static permittivity taken as 6.3 to 10.4 by axis. In our DFT code's perturbation theory with r²SCAN a polar vibration is too near zero in frequency to fix the permittivity, and that vibration is taken as real and very soft.", "VASP then ran DD-RSH-CAM on three of the defect's structures and on the perfect cell, with the atoms held. Those are the states that were stable in r²SCAN or might become so, and the hybrid hasn't tested any other charge. The valence-band top is the perfect cell's highest level, moved by r²SCAN's step from its k-point to the true top, and the gap of 7.1 eV is DD-RSH-CAM's by our DFT code. The 4f electrons of Nd are held in the core, so any band edge, level or trapping that they would bring is left out. DD-RSH-CAM's share of exact exchange falls from 100% at short range to 31% at long range, which is the inverse of the crystal's electronic permittivity, and is half way between at 0.4 Å. Where a band edge is made of d levels whose shell isn't full, DD-RSH-CAM's gap can be far too wide: by 1 to 3 eV in the monoxides from MnO to NiO (Liu et al., 2020, J. Phys.: Condens. Matter 32, 015502). In our tests it is 0.7 eV too wide in TiO₂, whose shell is empty, and in LiCoO₂, whose cobalt has no moment, it is 6.5 eV where HSE06 gives 4.2.", "The study in r²SCAN has these doubts. A hole traps itself beside it by 0.91 eV, and in the perfect crystal by 0.89 eV, so the defect hardly binds it, and the energy and levels at a charge of +1 aren't counted. The hybrid ran only on its structures, so a level beside a charge of +1 isn't settled here either.", "As the Fermi level rises through the gap, the defect's charge seems to go from +2 to +1, then 0. (+2/+1) isn't settled, and came out 0.64 eV above the valence-band top and 6.51 eV below the conduction-band bottom. (+1/0) isn't settled, and came out 2.05 eV above the valence-band top and 5.10 eV below the conduction-band bottom. No negative state was found to be stable in the gap.", "Counting from the valence-band top, the study from r²SCAN's energies, in HSE06's gap of 5.1 eV, has (+1/0) at 0.91 eV. That puts (+1/0) 4.22 eV below HSE06's conduction-band bottom. That study's energy at a charge of +1 isn't plain r²SCAN's, whose self-interaction tends to spread a carrier. The trapped hole's energy is taken from its orbital, as calculated in the same structure without that carrier. Not all of that study's levels are settled.", "At a charge of 0, it has 8 O at 2.34 to 2.60 Å, where Nd had 8 O at 2.38 to 2.60 Å. At a charge of +1, with one unpaired electron and 56% of the atoms' spin on one O, it has 8 O at 2.31 to 2.62 Å, where Nd had 8 O at 2.38 to 2.60 Å. At a charge of +2, it has 6 O at 2.28 to 2.39 Å, where Nd had 8 O at 2.38 to 2.60 Å (of which 2 O are now 2.90 to 2.95 Å away), and lies 0.4 Å off the site, and 4 O atoms have moved 0.7 to 0.8 Å off their sites, and two O have formed a bond of 1.54 Å.", "At a charge of +2, DD-RSH-CAM leaves a force of 2.7 eV/Å, net of any in the perfect cell, on an atom, so that state might gain up to some tenths of an eV by relaxing. With self-interaction taken out, the study in r²SCAN traps a hole 0.91 eV from the valence-band top, at a charge of +1. Methods can differ by half an eV or more on such a carrier, even on one structure."]}, "run_times": {"this_property": ["Our DFT code, r²SCAN DFPT permittivity and Born charges with their ground state (48 atoms, 12 k-points): 6.8 min on 16 vCPUs (Intel Xeon).", "Our DFT code, RPA@r²SCAN dielectric matrix at one q-point with its ground state (48 atoms, 2 k-points, 3,404 empty bands, 100 eV screening cutoff): 6.4 min on 16 vCPUs (Intel Xeon).", "Our DFT code, DD-RSH-CAM single point (48 atoms, 8 k-points): 7.3 min on 32 vCPUs (Intel Xeon).", "Our DFT code, DD-RSH-CAM's screened stand-in single point with band energies (48 atoms, 8 k-points, bands at 1 k-point): 2.6 min on 32 vCPUs (AMD EPYC).", "Our DFT code, r²SCAN single point (48 atoms, 12 k-points): 31 s on 4 vCPUs (AMD EPYC).", "Our DFT code, HSE06 single point with band energies (48 atoms, 8 k-points, bands at 1 k-point): 2.8 min on 32 vCPUs (AMD EPYC).", "Our DFT code, r²SCAN single point with band energies (48 atoms, 24 k-points, bands at 4 k-points): 17 s on 16 vCPUs (AMD EPYC).", "Our DFT code, r²SCAN DFPT Γ-point phonons, permittivity and Born charges with their ground state (48 atoms, 12 k-points): 29 min on 16 vCPUs (AMD EPYC).", "pydefect, finite-size charge corrections, 21 runs: 2 to 4 s each on 4 vCPUs (AMD EPYC), summing to 62 s.", "Its runs, timed or not, include those on the perfect crystal, and the semilocal search for the defect's structures."]}}